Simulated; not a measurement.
{"step": "CH3CNHCH3* → CH3CNHCH2* + H*", "face": "Ru(10-15)", "about": "Part of a network of reactions for the thermal atomic layer deposition of Ru on itself. The slab was cut from the crystal at rev-vdW-DF2's lattice (a = 2.711, c = 4.276 Å), and is 7.2 Å thick, with its lowest 50% of atoms held. It has narrow (0001) terraces, between steps of both close-packed sorts. In rev-vdW-DF2's tests of this slab with Cl, CO and an adatom, a finer k-mesh than the energies' moved an energy of adsorption by up to 0.01 eV (0.6%), a wider cell (where the site was the same) by 0.01 eV (0.6%), and more held layers by 0.13 eV (7.0%), where the percentages are of those energies' mean size.", "method": "Plane-wave PAW DFT in our DFT code. rev-vdW-DF2 made the structures and vibrations, from starts that learned potentials proposed, and r²SCAN+rVV10, optB88-vdW and RPBE are single points on those structures. optB88-vdW is close kin to rev-vdW-DF2, so their agreement shows little, and RPBE has no dispersion, so it binds large fragments too weakly. A star marks what is adsorbed. Each fragment is alone in its cell on a clean face, where a film that grows is crowded and rough. Energies are electronic, with no zero-point energy unless they say so. The slab is Ru80, with its lowest 40 atoms held, in a cell of 1.35 nm² by 25 Å, with a dipole correction. Its k-mesh is 2×2 shifted for structures and 3×3 for energies, which are extrapolated from a Gaussian smearing of 0.2 eV. Each energy had a search for lower electronic states. rev-vdW-DF2's also tested for a magnet, and the other methods have spin only where it found one. Wavenumbers are with the slab held still, so by the reduced mass the stretch of a bond to one of its atoms is too low, by up to about half where that atom is much the lighter. Reactants and products are each at their lowest found, and apart, from runs that aren't among those timed here. Atoms count as bonded within 1.22 times the sum of their covalent radii plus 0.1 Å, and hollows of different stacking aren't told apart.", "search": "The learned potential PET-MAD began 18 scans and 40 guesses with the bonds half made, and refined the lowest, which it also tried at 24 other places. Another learned potential climbed from 32 copies of the lowest tops. DFT tried 2 of the lowest paths, and a lower one may exist. Moves between sites and conformers are taken to be faster than the step. One calculator jumped between all these structures, which is the likely cause of any warning on its trajectory's energy.", "known_errors": ["Against 15 barriers of small molecules on Ru, Rh, Ir and NiAl, derived from measurements (three are those of functionals that match molecular beams, one of them RPBE), the mean absolute error was 0.41 eV (46% of the mean size) in rev-vdW-DF2, 0.50 (55%) in r²SCAN+rVV10, 0.35 (39%) in optB88-vdW and 0.16 (18%) in RPBE. On average rev-vdW-DF2 put the 7 from the gas 0.56 eV (77%) too low, the 5 splittings on the surface 0.29 eV (31%) too low and the 3 recombinations 0.28 eV (22%) too high. In rev-vdW-DF2, 29 differences between them of over 0.2 eV (0.87 on average) were 58% off, and 86% had the right sign. So rev-vdW-DF2 missed our pass mark (0.2 eV and 25%, with differences under 50% off and 85% right in sign). RPBE met it. Trends between faces are barely tested. No measured case had a halogen, a precursor or a large ligand, or was on Mo or a silicide.", "A random 162 steps were searched again on PET-MAD alone, about three times as hard and from another seed. In rev-vdW-DF2 its top was over 0.1 eV lower (about 14% of a typical barrier) in 24, and that much higher in 11. Only 10 of the lower ones were converged saddles that lead to the products, and those were at most 0.5 eV lower.", "As a test of the program alone, VASP made r²SCAN+rVV10 single points on the same structures for 1099 steps of smaller fragments without spin. Its barriers differed from our DFT code's by a mean 0.004 eV (0.6% of their mean size), and by at most 0.03."], "outcome": "The top is a saddle that was converged on DFT's forces, with a negative curvature along its mode. DFT relaxations from its two sides gave the structures before and after it. Those could stop at 0.05 eV/Å, so either may be a shelf and no true minimum.", "top_above_the_reactants_eV": {"rev-vdW-DF2": 0.61, "r²SCAN+rVV10": 0.58, "optB88-vdW": 0.72, "RPBE": 0.91, "range": "0.33 eV, 47% of their mean size (0.14 eV without RPBE)"}, "reaction_energy_eV": {"rev-vdW-DF2": -0.3, "r²SCAN+rVV10": -0.39, "optB88-vdW": -0.23, "RPBE": -0.02, "range": "0.37 eV, 157% of their mean size (0.16 eV without RPBE)", "signs": "too near zero to tell"}, "rates": {"about": "By transition-state theory, at kT/h over the highest in free energy of the top and the two sides, with no tunnelling, diffusion or count of equivalent paths. Where two fragments meet, a constant is per site, and is to be multiplied by both coverages. The adsorbate's atoms vibrate harmonically on a rigid slab, with imaginary modes and those under 50 cm⁻¹ raised to that, which understates the entropy of what is loosely bound.", "°C": [200, 300, 400], "forward": {"rev-vdW-DF2_zero_point_change_to_the_top_eV": -0.16, "rev-vdW-DF2_prefactor_over_the_top_at_300_°C_per_s": "1.2e+12", "log10_rate_constant_per_s": {"rev-vdW-DF2": [7.3, 8.2, 8.8], "r²SCAN+rVV10": [7.6, 8.4, 9.0], "optB88-vdW": [6.1, 7.1, 7.9], "RPBE": [4.1, 5.5, 6.5], "range": [3.5, 2.9, 2.5], "range_without_RPBE": [1.5, 1.3, 1.1]}}, "backward": {"rev-vdW-DF2_zero_point_change_to_the_top_eV": -0.02, "rev-vdW-DF2_prefactor_over_the_top_at_300_°C_per_s": "8.1e+12", "log10_rate_constant_per_s": {"rev-vdW-DF2": [3.3, 5.1, 6.3], "r²SCAN+rVV10": [2.7, 4.5, 5.8], "optB88-vdW": [2.8, 4.6, 5.9], "RPBE": [3.2, 4.9, 6.1], "range": [0.6, 0.6, 0.5], "range_without_RPBE": [0.6, 0.6, 0.5]}}}, "in_rev-vdW-DF2": {"apart": {"CH3CNHCH3*": "C to 2 Ru; N to 1 Ru", "CH3CNHCH2*": "C to 1 Ru; N to 1 Ru; C to 2 Ru", "H*": "H to 2 Ru"}, "along_the_path": {"before": {"eV_against_the_top_on_the_structures_mesh": -0.53, "parting_C8–H9_Å": 1.1, "bonded": "C to 2 Ru; N to 1 Ru"}, "top": {"eV_against_the_top_on_the_structures_mesh": 0.0, "parting_C8–H9_Å": 1.48, "bonded": "C to 2 Ru; N to 1 Ru; C to 1 Ru; H to 1 Ru"}, "after": {"eV_against_the_top_on_the_structures_mesh": -0.58, "parting_C8–H9_Å": 2.38, "bonded": "C to 2 Ru; N to 1 Ru; C to 1 Ru; H to 3 Ru"}}, "at_the_top": {"bonds_to_the_slab_Å": {"C5–Ru(s)": [2.02, 2.12], "N6–Ru(s)": [2.22], "C8–Ru(s)": [2.29], "H9–Ru(s)": [1.7]}, "own_bonds_Å": {"C1–C5": 1.51, "C5–N6": 1.42, "N6–C8": 1.46}, "bader_charge_e": -0.28, "bader_charges_e": {"C1": 0.02, "C5": 0.04, "N6": -1.04, "C8": 0.17}, "work_function_eV": {"clean": 4.87, "with_it": 4.13}, "d_band_centre_of_the_bonded_atoms_when_clean_eV": -1.42, "largest_move_of_a_slab_atom_Å": 0.1, "wavenumbers_cm-1": "940i 110 140 159 182 222 268 332 380 441 470 559 710 746 895 964 1010 1079 1112 1155 1211 1342 1376 1406 1411 1421 1769 2888 2946 2949 3015 3016 3335", "structure_Å": "C1 0.00 0.00 2.56; H2 -0.97 0.25 2.10; H3 0.16 0.68 3.41; H4 -0.07 -1.03 2.95; C5 1.11 0.14 1.55; N6 2.32 -0.53 1.89; H7 2.30 -1.13 2.72; C8 3.61 0.05 1.56; H9 4.43 -0.41 0.41; H10 3.66 1.12 1.81; H11 4.39 -0.50 2.12; Ru(s) 1.03 1.48 0.04; Ru(s) 1.35 -1.35 0.07; Ru(s) 3.34 0.27 -0.70"}}, "run_times": ["a search for a fragment's poses with the learned potential PET-MAD (91 atoms): 748 s on 16 vCPUs (Intel Xeon).", "a search for a step's saddles with the learned potential PET-MAD (91 atoms): 1,815 s on 16 vCPUs (Intel Xeon).", "rev-vdW-DF2 search for a saddle and its ends in our DFT code, with the learned potential PET-MAD choosing the steps (91 atoms): 1,102 s on 16 vCPUs (Intel Xeon).", "rev-vdW-DF2 relaxation of a slab in our DFT code (80 atoms): 45 s on 16 vCPUs (AMD EPYC).", "rev-vdW-DF2 single point on a slab in our DFT code, with a search for lower electronic states, 3 runs (80 to 91 atoms): 31 to 1,257 s each on 16 vCPUs (AMD EPYC, Intel Xeon).", "r²SCAN+rVV10 single point on a slab in our DFT code, with a search for lower electronic states, 2 runs (80 to 91 atoms): 170 to 724 s each on 16 vCPUs (AMD EPYC, Intel Xeon).", "optB88-vdW single point on a slab in our DFT code, with a search for lower electronic states, 2 runs (80 to 91 atoms): 45 to 231 s each on 16 vCPUs (AMD EPYC, Intel Xeon).", "RPBE single point on a slab in our DFT code, with a search for lower electronic states, 2 runs (80 to 91 atoms): 39 to 52 s each on 16 vCPUs (AMD EPYC).", "searches for saddles and their ends with a learned potential, and not DFT (91 atoms): 21 s on one shared H100.", "rev-vdW-DF2 force constants of an adsorbate by finite differences in our DFT code, 2 runs (91 atoms): 700 to 963 s each on 16 vCPUs (AMD EPYC)."]}